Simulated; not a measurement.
{"formula": "Rb4CdCl6", "space_group": "R-3c", "property": "lattice thermal conductivity", "of": {"temperature_K": 300}, "method": {"name": "the phonons' Boltzmann equation with three-phonon, four-phonon and isotope scattering, and wave-like tunnelling between branches, on forces from r²SCAN+rVV10", "program": "The DFT code, phono3py 4.13 and FourPhonon 1.3, with our own scripts for the force constants", "known_error": "In our tests near 300 K, some in PBEsol, crystals that were too anharmonic for this method or had imaginary modes came out at 0.3 to 4 times the measured value."}, "notes": ["An element's sites are numbered in the order in which the structure lists them.", "Wavevectors q are in the reciprocal axes of the conventional cell.", "The remaining notes are on the crystal's structure and ground state.", "The gap of a halide in r²SCAN+rVV10 is typically 25 to 35% too narrow, by our tests."], "caution": "Some of these results are doubtful; see the notes after them.", "values": {"conductivity_W_per_m_K": null}, "structure": {"cell": {"a": 12.319, "c": 15.5}, "sites": [["Rb", "6a", 0, 0, 0.25], ["Rb", "18e", 0.374, 0, 0.25], ["Cd", "6b", 0, 0, 0], ["Cl", "36f", 0.0281, 0.1884, 0.401]], "relaxed_in": "r²SCAN+rVV10", "starting_structure": "a measured one from the Crystallography Open Database"}, "ground_state": {"method": "r²SCAN+rVV10", "program": "dft", "energy_above_hull_meV_per_atom": 0, "magnetic_order": "none"}, "notes_on_the_results": {"notes": ["The conductivity isn't settled, since in displacements as large as thermal motion's at 300 K the cubic forces are 31.2% of the harmonic ones, and we trust force constants of the lattice at rest only up to 30%. Its phonons' widths are on average 6.4% of their frequencies. The fitted force constants give no imaginary phonon.", "The solution itself came to 0.55 W/(m K), as a mean over directions. That and the figures below may be far off, and count as no values. In our tests, crystals that were too anharmonic mostly came out at 0.4 to 0.9 times their measured conductivities, but CuI at 4 times. The force constants were fitted to the forces in 64 randomly displaced supercells, with Born charges found by perturbation theory with r²SCAN.", "By direction, the solution came to 0.50 W/(m K) in the plane of a and b, and 0.64 along c.", "The heat capacity is 1.30 MJ/(m³ K). In displacements as large as classical thermal motion's, the cubic forces are 31% of the harmonic ones. The strongest bonds set that figure, which says little of a loosely held atom. Over all the modes, most of which carry little heat, the phonons' widths are on average 6.4% of their frequencies. Four-phonon collisions make 10% of the scattering of those that carry the heat.", "Half of the heat is carried by phonons below 25 cm⁻¹, and nine tenths below 73, in a spectrum that reaches 221. Half is carried by free paths of over 10 nm, in modes that hold 0.71% of the heat capacity. Half is carried by phonons that are faster than 1.6 km/s, and half by those that live longer than 5.3 ps. These medians follow whichever modes still carry the heat, so more scattering can raise them.", "By frequency, in steps of 20 cm⁻¹ from zero, the shares of the heat are 35, 39, 13, 5, 3 and 2%, with 4% above 120. By branch, counted from the lowest at each wavevector, the first 6 carry 19, 24, 22, 8, 7 and 1%, and the other 60 together 19%.", "These are the 8 modes with the largest shares of the heat on this mesh of 375 wavevectors, each with its number of equivalent wavevectors, its frequency, speed and lifetime, and their joint share: branch 3 at q = (1/5, 0, 0), ×6, 19 cm⁻¹, 3.0 km/s, 15 ps, 6.8%; branch 3 at q = (0, 0, 1/5), ×2, 15 cm⁻¹, 3.5 km/s, 31 ps, 4.4%; branch 2 at q = (1/5, 0, 0), ×6, 12 cm⁻¹, 1.9 km/s, 20 ps, 3.9%; branch 3 at q = (1/5, 0, 1/5), ×6, 24 cm⁻¹, 3.1 km/s, 9.4 ps, 3.8%; branch 3 at q = (0, 1/5, 1/5), ×6, 25 cm⁻¹, 3.2 km/s, 7.8 ps, 3.3%; branch 1 at q = (1/5, 0, 0), ×6, 10 cm⁻¹, 1.6 km/s, 18 ps, 2.6%; branch 2 at q = (1/5, 0, 1/5), ×6, 14 cm⁻¹, 1.8 km/s, 16 ps, 2.3%; branch 2 at q = (0, 1/5, 1/5), ×6, 14 cm⁻¹, 1.7 km/s, 18 ps, 2.2%. The modes nearest Γ also stand for the longer waves that the mesh misses, so their shares, and those of the lowest frequencies, depend on the mesh.", "It would be 8% higher without four-phonon scattering, the same with one isotope of each element, and the same by relaxation times. Tunnelling between modes gives 32% of it, or 0.17 W/(m K), which is left out of the shares of the heat above. Our own correction for the longest sound waves, which phono3py's mesh samples poorly, gives 10% of the conductivity. In grains of 100 nm, whose walls scatter every phonon, it is 0.48 W/(m K), or 87% as much. That includes 0.18 W/(m K) of tunnelling, which was calculated again with the walls' scattering added to the modes' widths. Of the heat in those grains, tunnelling aside, half is carried below 30 cm⁻¹ and nine tenths below 79, and the lowest three branches carry 59%. With tunnelling, the conductivity within such a grain is 0.45 W/(m K) along a, 0.45 along b and 0.56 along c. Tunnelling isn't calculated again for the mean values without four-phonon scattering and with one isotope of each element, but is held at 0.17 W/(m K).", "By the fitted force constants, the lowest optical mode at Γ is 30 cm⁻¹, with 76% of its kinetic energy on Rb (53% on Rb1 and 24% on Rb2) and 24% on Cl; and the lowest mode of the waves that double the cell, at q = (1/2, 0, 1/2), is 30 cm⁻¹, with 64% of its kinetic energy on Rb (35% on Rb2 and 29% on Rb1), 26% on Cl and 11% on Cd. Under 40 cm⁻¹ the fit can be off by tens of cm⁻¹, and can hide a weak instability. A mode can be low because its atoms are heavy, so these shares needn't show which atom is held most loosely.", "At 300 K its phonons are strongly damped. Heat then also shifts their frequencies, which is left out, and can change the value by a third or more.", "A separate calculation of its harmonic spectrum, by frozen waves, found no imaginary mode at its own wavevectors."]}, "run_times": {"this_property": ["Drawing of randomly displaced supercells: 2 s on 4 vCPUs (Intel Xeon).", "r²SCAN+rVV10 single point, 66 runs: from 8 s (66 atoms, 2 k-points) to 36 s (110 atoms, 4 k-points) on 16 vCPUs (AMD EPYC), summing to 17 min.", "r²SCAN+rVV10 single point, 2 runs (66 atoms, 1 k-point): 17 to 19 s each on 4 vCPUs (AMD EPYC).", "r²SCAN DFPT permittivity and Born charges with their ground state (22 atoms, 3×3×3 k-mesh, further k-points of its own for the field's response): 20 s on 16 vCPUs (AMD EPYC).", "phono3py and FourPhonon, phonon Boltzmann transport with three-phonon scattering and randomly sampled four-phonon processes, after a fit of force constants to given forces (22 atoms, 375 three-phonon q-points): 5.4 min on 16 vCPUs (Intel Xeon).", "Together these used 6.2 vCPU-hours."]}}